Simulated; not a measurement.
{"series": "O₂ molecules in amorphous In–Zn oxide (In:Zn = 5:1)", "what_changes": "the site", "about": "These values are gathered from the members' own records, and the series may have further members that aren't given here. A pair of members is compared in the methods that have both. The methods disagree on it if two put it in opposite orders, each by more than any stated margin, and it's otherwise too close to tell if one is within that margin. Signs are counted likewise. A percentage is null where the mean size is within the margin. Agreement between methods doesn't show that they're right.", "quantities": [{"quantity": "the level (0/−2) from the conduction edge, in eV"}, {"quantity": "the level (0/−1) from the conduction edge, in eV"}, {"quantity": "the level (−1/−2) from the conduction edge, in eV"}, {"quantity": "the correlation energy U, which is the second electron's level less the first's, in eV"}, {"quantity": "the formation energy at charge 0, in eV"}, {"quantity": "the formation energy at charge −1, in eV"}, {"quantity": "the formation energy at charge −2, in eV"}, {"quantity": "the barrier of the lowest hop found at charge 0 (O₂ moves to another place), in eV", "methods_and_checks": ["Plane-wave PAW DFT in our DFT code, in periodic amorphous cells of about 72 metal atoms that a learned potential quenched and r²SCAN relaxed. r²SCAN found the structures, and the hybrids are single points there. DD-PBE0 has 1/ε∞ of exact exchange, and HISS is a double range-separated hybrid. Each site is an O that was chosen beside its cell's widest void. \"HSE06, relaxed\" is no single point, but has each structure converged again in HSE06. At each charge DFT relaxed starting structures about the site. Where a first round of those gave a form of the wanted sort, with an even number of electrons, a learned potential proposed more. The lowest form of that sort was taken, which needn't be the lowest in the cell. Where hops were searched, it then settled, step by step, into any lower minimum that it reaches with its charge kept, either over less than 0.2 eV or, if that minimum is no hop away, by a way no higher than its lowest hop. The film wasn't annealed about it. The two added O stay bonded: as a molecule at 0, a superoxide at −1 and a peroxide at −2. Unlike other even forms, the molecule was relaxed with spin, as a triplet, and has to keep at least 1.4 of its spin of 2 on its own atoms. Two separate added O may lie lower, and so may the charge −4, as two oxide ions. The first starts lay within about 3.5 Å of the chosen O, and were followed wherever they relaxed to. No dispersion correction was added, which would lower a molecule's energy in the film. Its turning and rattling are treated as harmonic vibrations, which is crude in a wide void. A hop moves the defect by over 1.5 Å, or changes which anions are bonded to each other. It keeps its charge all the way, and in r²SCAN has a barrier back of at least 0.15 eV. Ways on which the charge leaves for a band weren't aimed at, and don't count. A hop may only cross the void that it's in, and leaving that can take several times as much, so the lowest doesn't show how mobile it is. It starts beside its cell's widest void, so the barriers to leaving that are probably higher than those between narrower places. Only the triplet's moves to other voids were aimed at, and at most sites only to those in which the molecule has at least 1.6 of its spin. That shuts out narrow voids, and any where it shares its spin with the film's O. A way counts if it keeps 1.4 at every minimum, though it may have less at a saddle. Splitting, or bonding to the film's O as a singlet, may be easier. A hop's barrier is r²SCAN's highest saddle over the start, with no zero-point energy or correction for images. Where it has several, those within 0.1 eV of that one were tested too, and some lower ones, as where its prefactor is large. Its rate adds the waiting time over any of them that lengthens the wait by a quarter or more in some method. An untested one may still be the slowest. A rate is along that one way, and counts no time in any minimum but the start. A hop's end may fall further. A single hop may be undone, so these aren't the activation energies of diffusion. A hop is a site's lowest of its sort in r²SCAN, even where the defect would sooner ionise. A site has no value where none of that sort was converged, and may have none where its search suggests a lower one, so those that have one needn't be typical. Nor has it one in a method in which the hop is shallow, with a filled level at its start or a counted saddle over the conduction edge or within 0.3 eV of it. Of a site's hops that end with the same sort of bonds among anions, only the lowest counts, and none does where a lower way was left unjoined. At 14 sites of seven such defects in two compositions, r²SCAN's search was repeated with about twice the starts and paths. Two, of F and Cl in an O's place, found lower starts and hadn't ended. Of the others' 14 lowest barriers, eight stayed within 0.05 eV, and six fell, by 3 to 23%, so a lower hop is often missed. Converged again in cells four times as large, in r²SCAN at the lower cutoff, 13 barriers moved by 0.06 eV (root mean square; 4% of their mean), and one of them by about 20%. Another, which moves 26 atoms, didn't converge there. At the same structures, 94 r²SCAN barriers, none of them O₂'s, differed in VASP by 0.05 eV (root mean square; 4% of their mean), and the oxide ion's by 9%. Against the RPA at the same structures, 131 barriers of F, Cl, N₂ and the oxide ion differed by 8% in r²SCAN, 4% in HSE06, 5% in DD-PBE0 and 14% in HISS (root mean squares, over their mean of 1.3 eV). These defects' prefactors weren't tested, and nor was the harmonic approximation. We know of no measured barrier or rate that is surely this defect's, so these values are unchecked."], "members": [{"member": "cell 2, site 143", "note": "With electrons at the conduction edge, in some method it may sooner change its charge.", "r²SCAN": 1.38, "HSE06": 1.51, "DD-PBE0": 1.5, "HISS": 1.48, "HSE06, relaxed": 1.49}, {"member": "cell 3, site 105", "note": "Its defect led to a lower form of the cell. With electrons at the conduction edge, in some method it may sooner change its charge.", "r²SCAN": 1.67, "HSE06": 1.84, "DD-PBE0": 1.84, "HISS": 1.89, "HSE06, relaxed": 1.85}, {"member": "cell 4, site 98", "note": "With electrons at the conduction edge, in some method it may sooner change its charge.", "r²SCAN": 1.26, "HSE06": 1.26, "DD-PBE0": 1.25, "HISS": 1.29, "HSE06, relaxed": 1.27}], "agreement": {"margin": 0.05, "all methods": {"on_each_member's_sign": {"agree": 3, "disagree": 0}, "on_each_pair's_order": {"agree": 3, "disagree": 0}}, "HSE06 against r²SCAN": {"on_each_member's_sign": {"agree": 3, "disagree": 0}, "on_each_pair's_order": {"agree": 3, "disagree": 0}, "mean_difference": 0.1, "mean_absolute_difference_as_percent_of_the_mean_size": 7.0, "mean_absolute_difference_in_changes_between_members_as_percent_of_their_mean_size": 41.5}, "DD-PBE0 against r²SCAN": {"on_each_member's_sign": {"agree": 3, "disagree": 0}, "on_each_pair's_order": {"agree": 3, "disagree": 0}, "mean_difference": 0.0933, "mean_absolute_difference_as_percent_of_the_mean_size": 7.0, "mean_absolute_difference_in_changes_between_members_as_percent_of_their_mean_size": 43.9}, "HISS against r²SCAN": {"on_each_member's_sign": {"agree": 3, "disagree": 0}, "on_each_pair's_order": {"agree": 3, "disagree": 0}, "mean_difference": 0.117, "mean_absolute_difference_as_percent_of_the_mean_size": 8.1, "mean_absolute_difference_in_changes_between_members_as_percent_of_their_mean_size": 46.3}, "HSE06, relaxed against r²SCAN": {"on_each_member's_sign": {"agree": 3, "disagree": 0}, "on_each_pair's_order": {"agree": 3, "disagree": 0}, "mean_difference": 0.1, "mean_absolute_difference_as_percent_of_the_mean_size": 7.0, "mean_absolute_difference_in_changes_between_members_as_percent_of_their_mean_size": 41.5}}}]}